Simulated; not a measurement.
{"formula": "Ba2LaInS5", "space_group": "Cmc2_1", "property": "lattice thermal conductivity", "of": {"temperature_K": 600}, "method": {"name": "the phonons' Boltzmann equation with three-phonon, four-phonon and isotope scattering, and wave-like tunnelling between branches, on forces from r²SCAN+rVV10", "program": "The DFT code, phono3py 4.13 and FourPhonon 1.3, with our own scripts for the force constants", "known_error": "In our test of r²SCAN near 300 K on 7 crystals with such strongly damped phonons, it was typically a factor of 1.4 from the measured value, and mostly too low."}, "notes": ["The crystal is taken as perfectly ordered, and any mixing of its elements on one kind of site, as in a solid solution, would usually lower the conductivity, and greatly if their masses differ widely.", "The conductivity is a mean over directions, for the perfect lattice as it is at 0 K, whether or not that survives to this temperature.", "The force constants were fitted to the forces in 78 randomly displaced supercells, with Born charges found by perturbation theory with r²SCAN.", "The strongest bonds set the cubic forces' share, which says little of a loosely held atom.", "The carriers' medians are weighted by the heat that each mode carries, and that of the free path needn't be the product of the other two. These medians follow whichever modes still carry the heat, so more scattering can raise them.", "The carriers' speed along a direction is only its part that way, and the figures that name no direction are of the mean.", "Branches are counted from the lowest at each wavevector.", "The phonons' mesh has 390 wavevectors, and a listed mode's share of the heat is that of all its equivalent wavevectors together. The modes nearest Γ also stand for the longer waves that the mesh misses, so their shares, and those of the lowest frequencies, depend on the mesh. The four-phonon rates are sampled at random, so the lifetime and share of a mode that is scattered mostly that way can be far off.", "Tunnelling between branches is in the conductivity, and is left out of the shares of the heat and of the medians.", "An element's sites are numbered in the order in which the structure lists them.", "Wavevectors q are in the reciprocal axes of the conventional cell.", "The remaining notes are on the crystal's structure and ground state.", "The gap in r²SCAN+rVV10 is typically 20 to 30% too narrow, by our tests."], "caution": "Some of these results are doubtful; see the notes after them.", "structure": {"cell": {"a": 4.232, "b": 18.173, "c": 12.894}, "sites": [["Ba", "4a", 0, 0.1118, 0], ["Ba", "4a", 0, 0.1312, 0.3706], ["La", "4a", 0, 0.2122, 0.6669], ["In", "4a", 0, 0.4569, 0.2416], ["S", "4a", 0, 0.0461, 0.6359], ["S", "4a", 0, 0.2882, 0.0197], ["S", "4a", 0, 0.3214, 0.3154], ["S", "4a", 0, 0.365, 0.6831], ["S", "4a", 0, 0.493, 0.9148]], "relaxed_in": "r²SCAN+rVV10", "starting_structure": "a calculated one from the Alexandria database"}, "values": {"conductivity_W_per_m_K": 0.73, "conductivity_by_axis_W_per_m_K": {"a": 1.2, "b": 0.45, "c": 0.56}, "isotopically_pure_conductivity_W_per_m_K": 0.73, "conductivity_in_100_nm_grains_W_per_m_K": 0.66, "conductivity_by_axis_within_one_100_nm_grain_W_per_m_K": {"a": 1.1, "b": 0.4, "c": 0.49}, "frequency_below_which_heat_is_carried_in_100_nm_grains_cm-1": {"50%": 59, "90%": 126}, "percent_of_heat_by_the_lowest_three_branches_in_100_nm_grains": 39, "lattice_thermal_diffusivity_mm2_per_s": 0.49, "isochoric_heat_capacity_MJ_per_m3_K": 1.48, "heat_carriers": {"median_free_path_nm": 3.6, "median_speed_km_per_s": 1.7, "median_lifetime_ps": 2.5, "percent_of_heat_capacity_that_carries_half_the_heat": 2.0}, "heat_carriers_along_the_best_direction": {"median_speed_km_per_s": 1.3, "median_lifetime_ps": 2.3, "percent_of_heat_capacity_that_carries_half_the_heat": 2.7}, "heat_carriers_along_the_worst_direction": {"median_speed_km_per_s": 1.3, "median_lifetime_ps": 3.8, "percent_of_heat_capacity_that_carries_half_the_heat": 0.12}, "frequency_below_which_heat_is_carried_cm-1": {"50%": 51, "90%": 117}, "percent_of_heat_by_frequency_cm-1": {"0 to 20": 24, "20 to 40": 18, "40 to 60": 15, "60 to 80": 14, "80 to 100": 13, "100 to 120": 6, "120 to 140": 4, "140 to 160": 0, "160 to 180": 0, "180 to 200": 1, "over 200": 4}, "percent_of_heat_by_branch": {"1": 18, "2": 17, "3": 11, "4": 5, "5": 3, "6": 3, "7 to 54": 42}, "modes_that_carry_the_most_heat": [{"branch": 1, "at": "q = (1/13, 0, 1/5)", "equivalent_wavevectors": 4, "frequency_cm-1": 17, "speed_km_per_s": 2.1, "lifetime_ps": 32, "percent_of_heat": 3.9}, {"branch": 1, "at": "q = (1/13, 0, 0)", "equivalent_wavevectors": 2, "frequency_cm-1": 15, "speed_km_per_s": 2.5, "lifetime_ps": 35, "percent_of_heat": 3.6}, {"branch": 2, "at": "q = (0, 1/3, 0)", "equivalent_wavevectors": 2, "frequency_cm-1": 15, "speed_km_per_s": 2.4, "lifetime_ps": 35, "percent_of_heat": 3.5}, {"branch": 3, "at": "q = (0, 0, 1/5)", "equivalent_wavevectors": 2, "frequency_cm-1": 18, "speed_km_per_s": 3.5, "lifetime_ps": 18, "percent_of_heat": 2.9}, {"branch": 2, "at": "q = (1/13, 0, 1/5)", "equivalent_wavevectors": 4, "frequency_cm-1": 19, "speed_km_per_s": 2.2, "lifetime_ps": 17, "percent_of_heat": 2.3}, {"branch": 1, "at": "q = (0, 0, 1/5)", "equivalent_wavevectors": 2, "frequency_cm-1": 11, "speed_km_per_s": 2.1, "lifetime_ps": 32, "percent_of_heat": 2.0}, {"branch": 2, "at": "q = (0, 1/3, 1/5)", "equivalent_wavevectors": 4, "frequency_cm-1": 20, "speed_km_per_s": 2.5, "lifetime_ps": 11, "percent_of_heat": 1.8}, {"branch": 2, "at": "q = (0, 0, 1/5)", "equivalent_wavevectors": 2, "frequency_cm-1": 14, "speed_km_per_s": 2.7, "lifetime_ps": 18, "percent_of_heat": 1.8}], "heat_capacity_weighted_anharmonic_linewidth_percent_of_frequency": 6.6, "cubic_forces_at_classical_thermal_displacements_percent_of_harmonic": 29, "four_phonon_percent_of_heat_carrying_phonons_scattering": 17, "tunnelling_percent_of_conductivity": 29}, "ground_state": {"method": "r²SCAN+rVV10", "program": "dft", "energy_above_hull_meV_per_atom": 24, "magnetic_order": "none"}, "notes_on_the_results": {"notes": ["The conductivity would be 20% higher without four-phonon scattering, and 3% lower in the relaxation-time approximation.", "Our own correction for the longest sound waves, which phono3py's mesh samples poorly, gives 8% of the conductivity.", "The grains' walls are taken to scatter every phonon. The conductivity in grains includes 0.21 W/(m K) of tunnelling, which was calculated again with the walls' scattering added to the modes' widths. The values by axis within one grain include tunnelling.", "Tunnelling isn't calculated again for the mean values without four-phonon scattering and with one isotope of each element, but is held at 0.21 W/(m K).", "By the fitted force constants, the lowest optical mode at Γ is 39 cm⁻¹, with 45% of its kinetic energy on In, 25% on Ba (19% on Ba2), 16% on S and 13% on La; and the lowest mode of the waves that double the cell, at q = (0, 0, 1/2), is 27 cm⁻¹, moving the atoms mostly along b, with 39% of its kinetic energy on Ba (24% on Ba2 and 15% on Ba1), 21% on S, 20% on La and 20% on In. Under 40 cm⁻¹ the fit can be off by tens of cm⁻¹, and can hide a weak instability. A mode can be low because its atoms are heavy, so these shares needn't show which atom is held most loosely.", "At 600 K its phonons are strongly damped. Heat then also shifts their frequencies, which is left out, and can change the value by a third or more.", "A separate calculation of its harmonic spectrum, by frozen waves, found no imaginary mode at its own wavevectors."]}, "run_times": {"this_property": ["Drawing of randomly displaced supercells: 1 s on 4 vCPUs (AMD EPYC).", "r²SCAN+rVV10 single point, 82 runs: from 10 s (72 atoms, 4 k-points) to 42 s (90 atoms, 2×2×2 k-mesh) on 16 vCPUs (AMD EPYC), summing to 29 min.", "r²SCAN DFPT permittivity and Born charges with their ground state (18 atoms, 40 k-points, further k-points of its own for the field's response): 45 s on 16 vCPUs (AMD EPYC).", "phono3py and FourPhonon, phonon Boltzmann transport with three-phonon scattering and randomly sampled four-phonon processes, after a fit of force constants to given forces (18 atoms, 390 three-phonon q-points): 5.7 min on 16 vCPUs (AMD EPYC).", "Together these used 9.4 vCPU-hours."]}}